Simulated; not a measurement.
{"material": "bilayer TaS₂", "family": "van der Waals bilayers", "design": {"layer": "TaS2"}, "joint": "bilayer TaS₂", "method": "Two layers in vacuum, at 0 K, with their atoms and lattice relaxed in r²SCAN+rVV10 (PAW, 500 eV, and 700 eV for the lattice). They are also pressed up to 1.2 Å closer and relaxed again, and the lower minimum is kept. Stiffnesses are those between the layers' centres of mass, with each plane of atoms free to move as a whole, and that for shear is the mean of two directions. The parted layers keep the joint's lattice. Where a crystal has two unlike gaps that alternate, only one is calculated. Band gaps are found on a k-mesh, where any spin–orbit shift is r²SCAN's, and any shift to HSE06 is interpolated from a mesh that may be coarser. Energies and forces have no spin–orbit coupling or dipole correction. No other stacking, magnetic order or charge-density wave is sought.", "check_against_measurements": {"summary": "Against the shear modes of few-layer graphene, hBN and 18 stacks of chalcogenides, measured by Raman scattering or pump and probe, the mean shear stiffness was 38% off in a change between two of them, and it met the check's bar only without Bi₂Te₃ (Zhao et al., 2014), which had been set aside beforehand. It was too low in every case, and by 26 to 62% in the tellurides, among them MnBi₂Te₄ (Bartram et al., 2022), the only magnet or ternary, and one crystal's softer direction was threefold off (Froehlicher et al., 2017). Against breathing modes the normal stiffness was too low in 17 of 20 crystals, and most of its error is from Bi₂Te₃ and MnBi₂Te₄, whose measurements others contradict. The gap was 0.15 Å wider on average than 26 bulk crystals' (Crystallography Open Database), or 0.08 Å without the four whose outermost atoms are pnictogens. The work of separation missed its bar, and at 0.19 J/m² off in a change did no better than predicting none.", "properties": {"shear stiffness": {"bar": "met", "least_change_taken_as_resolved": "40%"}, "normal stiffness": {"bar": "missed, with an error in a change of 76% on all 20 crystals, against a bar of 28%, and 104% for predicting no change", "least_change_taken_as_resolved": "80%"}, "gap between the layers": {"bar": "missed, with an error in a change of 0.33 Å, against a bar of 0.15, and 0.64 for predicting no change", "least_change_taken_as_resolved": "0.35 Å"}}, "failed": {"work of separation": "an error in a change of 0.19 J/m², against a bar of 0.10 and 0.19 for predicting no change"}}, "start": "The layers began as they lie in a measured crystal (the Crystallography Open Database's entry 9007815; Meetsma et al., Acta Crystallographica C, 1990). Their gap began at 2.93 Å. Once relaxed, they were pressed 1.2 Å closer and relaxed again, which led to the same energy, within 0.002 J/m².", "spins": "The calculation has no spin polarisation.", "k_mesh": [19, 19], "values": {"normal_stiffness_GPa_per_nm": 70.5, "breathing_mode_per_cm": 30.6, "breathing_mode_share_of_rigid_motion": 1.0, "shear_stiffness_GPa_per_nm": 22.9, "shear_modes_per_cm": [17.4, 17.4], "gap_between_outermost_nuclei_angstrom": 2.986, "nearest_atoms": "S–S", "nearest_distance_angstrom": 3.55, "work_of_separation_J_per_m2": 0.349, "rigid_pull_angstrom_and_J_per_m2": [[-0.36, 0.0694], [-0.18, 0.0144], [0.0, 0.0], [0.18, 0.01], [0.36, 0.0332], [0.54, 0.0625], [0.72, 0.0935], [0.9, 0.1234], [1.08, 0.1509]], "one_layer_as_it_lies_in_the_joint": {"method": "r²SCAN+rVV10 without spin–orbit coupling", "band_gap_eV": 0}, "bilayer": {"method": "r²SCAN+rVV10 without spin–orbit coupling", "band_gap_eV": 0}}, "structure_before_relaxing": {"lattice_angstrom": [[3.314, 0.0, 0.0], [-1.657, 2.87, 0.0], [0.0, 0.0, 25.92]], "symbols": ["Ta", "S", "S", "Ta", "S", "S"], "positions_angstrom": [[0.0, 0.0, 9.936], [0.0, 1.913, 8.378], [0.0, 1.913, 11.494], [0.0, 0.0, 15.984], [1.657, 0.957, 17.542], [1.657, 0.957, 14.426]], "layer": [0, 0, 0, 1, 1, 1]}, "structure": {"lattice_angstrom": [[3.3241, 0.0, 0.0], [-1.662, 2.8788, 0.0], [0.0, 0.0, 25.92]], "symbols": ["Ta", "S", "S", "Ta", "S", "S"], "positions_angstrom": [[0.0, 0.0, 9.918], [0.0, 1.919, 8.361], [0.0, 1.919, 11.467], [0.0, 0.0, 16.002], [1.662, 0.96, 17.559], [1.662, 0.96, 14.453]], "layer": [0, 0, 0, 1, 1, 1]}, "run_times": ["r²SCAN+rVV10 relaxation of the lattice in the DFT code, 2 runs (6 atoms): 62 to 110 s each on 4 vCPUs (Intel Xeon).", "r²SCAN+rVV10 relaxation, 3 runs (3 to 6 atoms): 7 to 41 s each on 4 vCPUs (Intel Xeon).", "r²SCAN+rVV10 single points, 6 runs (6 atoms): 59 to 328 s each on 4 vCPUs (Intel Xeon).", "r²SCAN+rVV10 band edges, 2 runs (3 to 6 atoms): 7 to 9 s each on 16 vCPUs (Intel Xeon)."]}